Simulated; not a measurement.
{"formula": "La2Co3RuSi4", "space_group": "P-4m2", "property": "Bader charges", "method": {"name": "r²SCAN, with Bader's analysis of the density", "program": "our DFT code", "known_error": "In our tests on over 100 crystals, our DFT code's and VASP's mean charges of an element differed by 0.01 e in the median, and by about 0.3 e at most, in perchlorates, where our DFT code's match a calculation with all the electrons."}, "notes": ["Sites are numbered by element in the order of the structure's list, and are given only where an element's atoms differ by 0.05 e or more.", "A Bader charge is not an oxidation state: in a salt it's usually smaller, and in an alloy it also counts how the atoms share the space.", "Our own script averages the atoms' charges, and gives any maximum of the density on a bond between two like atoms of a non-metal or metalloid to those atoms.", "Electrons between the atoms, as in an electride, count as an atom's unless the density has a maximum there.", "The remaining notes are on the crystal's structure and ground state.", "r²SCAN puts the magnetic metals Cr, Fe and Co too low in energy beside many of their compounds, so one that has been made can seem unstable, most of all where that element is among its competing phases.", "r²SCAN can give a metal moments that are too large, or that the real one lacks, and can choose the wrong order."], "caution": "The crystal's structure or ground state is in some doubt; see the notes after the results.", "values": {"mean_charges_e": {"La": 1.54, "Co": -0.5, "Ru": -1.27, "Si": -0.08}, "charges_of_unlike_sites_e": {"Co1": -0.56, "Co2": -0.55, "Co3": -0.4, "Si1": 0.09, "Si2": -0.24}, "mean_basin_volumes_Å3": {"La": 20.2, "Co": 14.1, "Ru": 19.8, "Si": 15.9}}, "structure": {"cell": {"a": 4.069, "c": 10.038}, "sites": [["La", "2g", 0, 0.5, 0.2436], ["Co", "1a", 0, 0, 0], ["Co", "1b", 0.5, 0.5, 0], ["Co", "1c", 0.5, 0.5, 0.5], ["Ru", "1d", 0, 0, 0.5], ["Si", "2g", 0, 0.5, 0.6123], ["Si", "2g", 0, 0.5, 0.896]], "relaxed_in": "r²SCAN", "starting_structure": "a calculated one, made by putting other elements into a structure from the Materials Project or the Crystallography Open Database and relaxing it with the learned potential PET-OMat"}, "ground_state": {"method": "r²SCAN", "program": "our DFT code", "energy_above_hull_meV_per_atom": 6, "magnetic_order": "ferromagnetic", "kind_of_order_is_decided_in_this_method": false}, "notes_on_the_results": {"notes": ["The remaining notes are on the crystal's structure and ground state.", "The magnetic order is undecided, since the lowest states are too close to rank with confidence."]}, "run_times": {"this_property": ["Our DFT code, r²SCAN single point with Bader charges (10 atoms, 576 k-points, spin-polarised): 51 s on 16 vCPUs (AMD EPYC)."]}}